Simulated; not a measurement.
{"formula": "ZnScInSe3", "space_group": "Cmcm", "property": "surface energy and band edges", "of": {"face": "(0 4 1)", "terminations": ["Se, with Zn at 0.53 Å, In at 1.05 Å, ScSe3 (out of ScSe4) at 1.93 Å and In at 2.75 Å beneath it as cut", "Se (out of ScSe4), with Se at 1.34 Å, Sc at 1.55 Å and Zn at 1.86 Å beneath it as cut"]}, "method": {"name": "r²SCAN+rVV10 on a slab", "program": "dft"}, "notes": ["The cut isn't flat, but goes round some atoms.", "The cut breaks 17.5 In–Se (3.26 to 3.57 Å), 1.2 Sc–Se (2.76 Å) and 1.2 Zn–Se (2.41 Å) bonds per nm², for the two new faces together.", "The slab's two sides differ, so its energy and stress are their means, and any pair of numbers is in the order of the terminations.", "The slab is bare and stoichiometric. A learned potential (PET-OMat) chose its cut.", "The remaining notes are on the crystal's structure and ground state.", "The gap in r²SCAN+rVV10 is typically 20 to 30% too narrow, by our tests."], "caution": "Some of these results are doubtful; see the notes after them.", "values": {"mean_surface_energy_J_per_m2": null, "ionisation_energy_eV": null, "electron_affinity_eV": null}, "structure": {"cell": {"a": 3.919, "b": 14.25, "c": 10.356}, "sites": [["Zn", "4c", 0, 0.4607, 0.25], ["Sc", "4a", 0, 0, 0], ["In", "4c", 0, 0.7494, 0.25], ["Se", "4c", 0, 0.0669, 0.25], ["Se", "8f", 0, 0.3718, 0.0517]], "relaxed_in": "r²SCAN+rVV10", "starting_structure": "a calculated one from the Open Quantum Materials Database", "slab": {"atoms": 72, "thickness_A": 20.2, "surface_cell": {"a": 3.92, "b": 21.99, "gamma": 84.9}}}, "ground_state": {"method": "r²SCAN+rVV10", "program": "dft", "energy_above_hull_meV_per_atom": 64, "magnetic_order": "none"}, "notes_on_the_results": {"notes": ["As cut, the slab has an electric field inside, from a polar cut or from charge that passes between its sides, and it wasn't relaxed. Another termination of this face needn't have one. Such a field tilts a slab's levels, and makes its energy depend on its thickness. So its figures are unreliable, and none is given as a value."], "on_the_method": {"known_error": "None applies, since it gives no value."}}, "run_times": {"this_property": ["The learned potential PET-OMat, first guess at the structure, which DFT may not use (12 atoms): 9 s on 4 vCPUs (AMD EPYC).", "The learned potential PET-OMat, screening and relaxations of candidate slabs, 3 runs (at most 128 atoms): from 62 s (1 face) to 4.8 min (14 faces) on 16 vCPUs (Intel Xeon), summing to 8.9 min.", "r²SCAN+rVV10 relaxation in a fixed cell, 6 runs (cell with vacuum): from 23 s (24 atoms, 10 k-points, 4 steps) to 8.9 min (144 atoms, 3 k-points, 10 steps) on 16 vCPUs (Intel Xeon), summing to 14 min.", "r²SCAN+rVV10 single point, 5 runs: from 21 s (12 atoms, 72 k-points) to 99 s (24 atoms, 12 k-points, cell with vacuum) on 4 vCPUs (Intel Xeon), summing to 3.8 min.", "r²SCAN+rVV10 single point, 13 runs: from 8 s (24 atoms, 24 k-points) to 10 min (72 atoms, 42 k-points, cell with vacuum) on 16 vCPUs, summing to 29 min.", "r²SCAN+rVV10 single point with band energies, 3 runs (cell with vacuum): from 55 s (36 atoms, 12 k-points, bands at 21 k-points) to 10 min (144 atoms, 3 k-points, bands at 11 k-points) on 16 vCPUs (Intel Xeon), summing to 13 min.", "r²SCAN+rVV10 single point with band energies, 2 runs (12 atoms, bands at 1 k-point): 10 s (24 k-points) and 26 s (81 k-points) on 4 vCPUs (Intel Xeon).", "HSE06 single point with band energies (12 atoms, 81 k-points, bands at 4 k-points): 66 s on 16 vCPUs (Intel Xeon).", "HSE06 single point, 3 runs (cell with vacuum): from 48 s (36 atoms, 4 k-points) to 6.4 min (96 atoms, 2 k-points) on 16 vCPUs, summing to 8.3 min.", "Together these used 20 vCPU-hours.", "These runs were for 5 cuts of its faces together."]}}